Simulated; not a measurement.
{"formula": "C6H3Cl2OTl", "space_group": "P2_1/c", "property": "Bader charges", "method": {"name": "r²SCAN+rVV10, with Bader's analysis of the density", "program": "our DFT code", "known_error": "In our tests on over 100 crystals, our DFT code's and VASP's mean charges of an element differed by 0.01 e in the median, and by about 0.3 e at most, in perchlorates, where our DFT code's match a calculation with all the electrons."}, "notes": ["Sites are numbered by element in the order of the structure's list, and are given only where an element's atoms differ by 0.05 e or more.", "A Bader charge is not an oxidation state: in a salt it's usually smaller, and in an alloy it also counts how the atoms share the space.", "Our own script averages the atoms' charges, and gives any maximum of the density on a bond between two like atoms of a non-metal or metalloid to those atoms.", "The values leave out spin–orbit coupling.", "The remaining notes are on the crystal's structure and ground state.", "The gap in r²SCAN+rVV10 is typically 20 to 30% too narrow, by our tests.", "With spin–orbit coupling a gap in r²SCAN+rVV10 is usually too narrow, so it needn't be nearer the real one than the gap without."], "structure": {"cell": {"a": 3.808, "b": 19.86, "c": 9.657, "beta": 94.3}, "sites": [["Tl", "4e", 0.24, 0.0747, 0.0988], ["H", "4e", 0.1439, 0.6797, 0.5725], ["H", "4e", 0.2098, 0.1124, 0.4858], ["H", "4e", 0.4064, 0.2311, 0.5197], ["C", "4e", 0.2848, 0.6643, 0.6691], ["C", "4e", 0.3582, 0.7107, 0.7741], ["C", "4e", 0.3549, 0.1275, 0.5816], ["C", "4e", 0.3863, 0.5963, 0.6866], ["C", "4e", 0.4293, 0.0803, 0.6851], ["C", "4e", 0.4622, 0.194, 0.6004], ["O", "4e", 0.3197, 0.5519, 0.5871], ["Cl", "4e", 0.2097, 0.7068, 0.2471], ["Cl", "4e", 0.282, 0.5021, 0.1583]], "relaxed_in": "r²SCAN+rVV10", "starting_structure": "a measured one from the Crystallography Open Database"}, "values": {"mean_charges_e": {"Tl": 0.76, "H": 0.07, "C": 0.14, "O": -1.25, "Cl": -0.29}, "charges_of_unlike_sites_e": {"C1": -0.01, "C2": 0.02, "C3": 0.02, "C4": 0.76, "C5": 0.03, "C6": 0.04}, "mean_basin_volumes_Å3": {"Tl": 29.9, "H": 7.1, "C": 10.0, "O": 13.7, "Cl": 28.8}}, "ground_state": {"method": "r²SCAN+rVV10", "program": "our DFT code", "energy_above_hull_meV_per_atom": 339, "magnetic_order": "none"}, "run_times": {"this_property": ["Our DFT code, r²SCAN+rVV10 single point with Bader charges (52 atoms, 54 k-points): 40 s on 16 vCPUs (AMD EPYC)."]}}